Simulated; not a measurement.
{"formula": "Na3Rh2PuS6", "space_group": "C2/m", "property": "band gap", "method": {"name": "HSE06, without phonons or spin–orbit coupling", "program": "dft", "known_error": "We have no test on such magnets, and in our tests on four magnetic dioxides of actinides HSE06 missed the measured gap by 0.3 eV on average."}, "notes": ["Whether the gap is direct is judged in the zone of the magnetic cell, which is twice as large as the crystal's primitive cell and folds its bands.", "HSE06 with spin–orbit coupling isn't set up here for magnets.", "Spin–orbit coupling, which is left out, splits a partly filled f shell, and may change this gap markedly.", "The remaining notes are on the crystal's structure and ground state.", "A partly filled 5f shell has several states in r²SCAN, and a calculation can end in one that is up to 0.1 eV per atom above the lowest, with another gap and another ranking of the magnetic orders.", "r²SCAN puts the filled 5f levels of plutonium too high and the empty ones too low, so the real gap may be much wider than r²SCAN's.", "r²SCAN can choose the wrong magnetic order, or give one to a crystal that really has none."], "caution": "The crystal's structure or ground state is in some doubt; see the notes after the results.", "values": {"band_gap_eV": 1.65, "gap_type": "indirect", "least_direct_gap_eV": 1.76, "band_gap_with_spin_orbit_eV": null}, "structure": {"cell": {"a": 6.292, "b": 10.902, "c": 7.04, "beta": 107.7}, "sites": [["Na", "2a", 0, 0, 0], ["Na", "4g", 0, 0.3412, 0], ["Rh", "4h", 0, 0.167, 0.5], ["Pu", "2d", 0, 0.5, 0.5], ["S", "4i", 0.2011, 0, 0.7096], ["S", "8j", 0.244, 0.1854, 0.2908]], "relaxed_in": "r²SCAN", "starting_structure": "a calculated one from the Alexandria database"}, "ground_state": {"method": "r²SCAN", "program": "dft", "energy_above_hull_meV_per_atom": 43, "band_gap_eV": 0.23, "band_gap_with_spin_orbit_eV": 0.0, "magnetic_order": "antiferromagnetic"}, "notes_on_the_results": {"notes": ["The remaining notes are on the crystal's structure and ground state.", "The ground state's moments on plutonium are the spins alone, without the orbital moments that spin–orbit coupling brings. The real moments on plutonium, and their order, may be quite different, or they may vanish."]}, "run_times": {"this_property": ["HSE06 single point with band energies, 2 runs (24 atoms, 18 k-points, bands at 12 k-points, spin-polarised): 55 min to 1.9 h each on 16 vCPUs (Intel Xeon).", "PBEsol+U single point, 2 runs (24 atoms, 8 k-points, spin-polarised): 41 to 68 s each on 4 vCPUs (Intel Xeon).", "PBEsol+U single point (24 atoms, 8 k-points, spin-polarised): 86 s on 16 vCPUs (Intel Xeon).", "PBEsol+U search for the lowest filling of the orbitals (24 atoms, 8 k-points, spin-polarised, light settings): 8.6 min on 4 vCPUs (Intel Xeon).", "Together these used 46 vCPU-hours."]}}